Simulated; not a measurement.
{"formula": "MgPdAl2", "space_group": "Cmcm", "property": "electric field gradients and quadrupole couplings", "method": {"name": "r²SCAN", "program": "our DFT code", "known_error": "In our tests on 74 crystals, 83 quadrupole couplings of various elements lay typically 10% from the measured ones, and within 25% four times in five, though small ones can be far off."}, "notes": ["The gradients are for atoms at rest. Vzz is the tensor's principal value of largest size. A coupling is the size of eQVzz/h, for the isotope's tabulated quadrupole moment Q (Stone, IAEA, INDC(NDS)-0833, 2021).", "The gradient at Pd is what is left of large parts that cancel. In our repeats of gradients over 0.3 × 10²¹ V/m² that passed our other checks, our DFT code's and VASP's sizes differed by over a quarter at 3 of 36 sites of Pd and 12 of 55 of Pt."], "caution": "Some of these results are doubtful; see the notes after them.", "structure": {"cell": {"a": 4.051, "b": 9.196, "c": 7.358}, "sites": [["Mg", "4c", 0, 0.0653, 0.25], ["Pd", "4c", 0, 0.7787, 0.25], ["Al", "8f", 0, 0.3545, 0.0556]], "relaxed_in": "r²SCAN", "starting_structure": "a calculated one from the Alexandria database"}, "values": {"sites": {"Mg": {"Vzz_1e21_V_per_m2": 2.03, "asymmetry": 0.96, "isotope": "25Mg", "quadrupole_coupling_size_MHz": 9.76, "highest_NQR_line_MHz": 2.6}, "Pd": {"Vzz_1e21_V_per_m2": 4.37, "asymmetry": 0.09, "isotope": "105Pd", "quadrupole_coupling_size_MHz": 69.7, "highest_NQR_line_MHz": 20.9}, "Al": {"Vzz_1e21_V_per_m2": 1.17, "asymmetry": 0.46, "Vzz_axis": "along b", "isotope": "27Al", "quadrupole_coupling_size_MHz": 4.13, "highest_NQR_line_MHz": 1.19}}}, "ground_state": {"method": "r²SCAN", "program": "our DFT code", "energy_above_hull_meV_per_atom": 5, "magnetic_order": "none"}, "notes_on_the_results": {"notes": ["By Löwdin's projections, Al's p orbital along the axis of Vzz holds 0.81 electrons, and the two across it 0.87 each on average. These counts move charge from anions to cations, so they compare only between sites with like neighbours, and to about 0.03 electron. In our tests an imbalance of under 0.2 electron followed the gradient poorly.", "At Mg and Pd, a coarser mesh of k-points may change the gradient by up to a quarter, or by 0.04 × 10²¹ V/m² where it is small.", "Where the asymmetry is near 1, Vzz's sign and axis say little.", "The remaining notes are on the crystal's structure and ground state.", "Another structure of this formula, one from Alexandria in space group Pnma, lies 5 meV per atom below the crystal."]}, "run_times": {"this_property": ["Our DFT code, r²SCAN single point with electric field gradients, 2 runs (8 atoms): 8 s (1,512 k-points) and 13 s (2,880 k-points) on 16 vCPUs (AMD EPYC).", "Our DFT code, r²SCAN single point (8 atoms, 800 k-points): 22 s on 4 vCPUs (AMD EPYC).", "Together these used 7.1 vCPU-minutes."]}}